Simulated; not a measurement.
{"material": "amorphous Si₇₅P₁₈Al₇ oxide", "family": "silicate glasses and oxynitrides", "design": {"base": "Si", "second": "P", "second_percent": 18, "third": "Al", "third_percent": 7, "fourth": null, "fourth_percent": 0, "nitrogen": 0}, "nominal_atomic_percent": {"Al": 2.29, "O": 67.27, "P": 5.89, "Si": 24.55}, "method": "One cell of this glass, which learned potentials quenched from the melt and DFT then relaxed. One cell's values scatter about the glass's. Springs kept the hot anions from pairing. So fast a quench leaves more disorder than a real glass has, and the composition may really crystallise or unmix. VASP then calculated the cells in r²SCAN+rVV10 at one k-point, without spin. A cell counts as relaxed if no force is over 0.15 eV/Å. A learned potential proposes how the ions follow a strain or a field, and directions in which it slides are pinned. That can leave one cell's modulus a fifth too high. The moduli are Voigt's averages, an upper bound. Neighbours are counted within 1.32 times the cation's usual distance to its three nearest anions, and their means are over the cations. The mean bond length averages each kind of bond's median. The formation energy is from the elements' crystals and molecules, whose runs had their own cutoff and k-meshes, with no correction. The electrons' responses are plain r²SCAN's. The spectrum is of independent electrons on a finer mesh, with the empty bands raised by HSE06's shift. Tauc's line is fitted where α is 30,000 to 200,000 per cm, and no gap is given where it ends well below the cells' lowest transitions. The index is at 633 nm, from ε∞ in a finite field, with that spectrum's dispersion.", "check_against_measurements": {"summary": "Against measurements on dense films and bulk glasses of oxides and oxynitrides, this method's mean error, and its root-mean-square error in a change, were: density 1% low and 5% (45 cases); Young's modulus 18% low and 21% (29 cases); index 1% high and 3% (34 cases); dielectric constant κ 3% low and 37% (76 cases); Tauc gap 13% low and 23% (31 cases, and 1 with no value). Over amorphous materials of all sorts, they were 1% high and 2% for 50 bond lengths, and 1% high and 13% for 53 coordination numbers. No formation energy or thermal conductivity was compared.", "properties": {"density": {"bar": "met", "least_change_taken_as_resolved": "12%"}, "Young's modulus": {"bar": "missed, with an error in a change of 21% (23% among films), against a bar of 11% and 64% for predicting no change", "least_change_taken_as_resolved": "26%"}, "refractive index": {"bar": "missed, with an error in a change of 4.1% among films, against a bar of 3.5% and 19% for predicting no change", "least_change_taken_as_resolved": "7%"}, "dielectric constant κ": {"bar": "missed, with an error in a change of 37% (45% among films), against a bar of 15% and 90% for predicting no change", "least_change_taken_as_resolved": "57%"}, "Tauc gap": {"bar": "missed, with an error in a change of 23%, against a bar of 9% and 39% for predicting no change", "least_change_taken_as_resolved": "26%"}, "mean bond length": {"bar": "missed, with an error in a change of 2.7% among films, against a bar of 2% and 22% for predicting no change", "least_change_taken_as_resolved": "4%"}, "mean coordination number": {"bar": "missed, with an error in a change of 13% (15% among films), against a bar of 10% and 69% for predicting no change", "least_change_taken_as_resolved": "17%"}}}, "atoms_in_the_cell": {"Al": 2, "O": 66, "P": 6, "Si": 24}, "density_g_per_cm3": 2.313, "youngs_modulus_gpa": 63.432, "mean_coordination": 4.031, "mean_bond_length_angstrom": 1.611, "formation_energy_ev_per_atom": -2.845, "static_dielectric_constant": 4.012, "refractive_index": 1.479, "tauc_gap_ev": 7.672, "bulk_modulus_gpa": 32.818, "shear_modulus_gpa": 26.927, "electronic_dielectric_constant": 2.165, "hse06_gap_between_levels_at_gamma_ev": 6.61, "failures": [], "structure_from_the_learned_potential": {"cubic_cell_side_angstrom": 11.224, "positions_angstrom": {"Al": [[7.986, 0.526, 4.071], [6.169, 1.104, 1.475]], "O": [[3.067, 2.461, 0.078], [10.264, 9.359, 3.166], [2.071, 4.617, 10.039], [3.505, 1.677, 7.417], [4.094, 6.443, 6.264], [0.355, 6.217, 8.713], [10.806, 4.856, 2.244], [4.802, 10.635, 7.569], [10.852, 7.115, 4.342], [7.379, 3.753, 9.267], [3.869, 3.481, 3.409], [1.931, 7.237, 10.54], [9.91, 0.529, 0.367], [7.788, 2.142, 4.548], [1.908, 6.03, 2.199], [9.073, 0.513, 2.729], [2.96, 1.281, 2.276], [7.726, 8.207, 9.596], [8.848, 7.313, 2.501], [10.213, 8.664, 10.07], [10.732, 5.413, 6.408], [0.217, 0.414, 2.195], [3.944, 6.508, 9.122], [4.367, 7.226, 0.437], [6.534, 8.747, 2.356], [6.027, 3.978, 4.275], [1.597, 6.973, 6.093], [4.7, 0.649, 0.685], [2.283, 0.021, 0.158], [8.334, 9.02, 0.562], [7.38, 1.089, 0.287], [7.316, 8.571, 7.083], [9.871, 4.21, 8.598], [9.017, 6.644, 7.892], [4.249, 9.946, 3.113], [2.381, 10.817, 8.527], [1.068, 1.055, 6.832], [8.154, 10.675, 5.409], [6.972, 3.539, 6.671], [6.941, 6.69, 0.888], [6.104, 9.299, 4.848], [6.494, 0.066, 3.003], [3.867, 9.002, 9.665], [0.201, 11.169, 4.694], [1.953, 2.023, 4.571], [6.0, 1.675, 8.269], [10.082, 2.602, 1.856], [9.134, 3.962, 11.186], [1.007, 4.972, 4.338], [5.227, 5.156, 2.132], [3.212, 8.254, 4.752], [0.432, 3.026, 0.06], [1.549, 3.519, 2.451], [5.491, 1.559, 5.736], [3.064, 8.621, 7.194], [9.064, 1.856, 9.53], [6.443, 6.369, 8.389], [5.023, 4.155, 8.319], [1.579, 2.125, 9.155], [8.46, 10.53, 9.825], [2.738, 10.84, 5.176], [5.896, 2.739, 2.097], [11.108, 5.502, 11.169], [8.555, 8.158, 4.895], [5.504, 5.127, 10.653], [1.657, 9.635, 3.106]], "P": [[5.285, 3.837, 2.931], [3.089, 7.483, 6.116], [3.204, 0.999, 0.71], [1.046, 4.992, 2.756], [8.835, 9.068, 10.286], [10.106, 1.113, 1.782]], "Si": [[5.225, 5.557, 9.085], [2.557, 2.535, 3.193], [9.65, 7.973, 3.737], [7.683, 7.926, 1.576], [1.046, 5.922, 10.159], [3.569, 9.763, 8.262], [7.553, 9.199, 5.618], [8.623, 0.733, 10.592], [5.826, 9.789, 3.338], [8.911, 3.472, 9.665], [7.637, 7.413, 8.174], [4.957, 1.007, 7.213], [6.571, 2.764, 5.329], [1.488, 0.675, 5.341], [2.961, 9.684, 4.044], [0.25, 10.394, 3.271], [0.431, 6.133, 5.327], [10.586, 4.096, 0.728], [5.469, 6.066, 0.722], [3.491, 7.536, 10.292], [6.356, 3.257, 8.148], [10.286, 5.638, 7.953], [1.787, 3.079, 10.434], [2.122, 1.116, 8.058]]}}, "structure_relaxed_by_dft": {"cubic_cell_side_angstrom": 11.224, "positions_angstrom": {"Al": [[7.984, 0.54, 4.073], [6.164, 1.111, 1.481]], "O": [[3.059, 2.463, 0.099], [10.265, 9.366, 3.153], [2.075, 4.626, 10.065], [3.504, 1.667, 7.405], [4.139, 6.476, 6.271], [0.353, 6.215, 8.725], [10.801, 4.855, 2.251], [4.803, 10.624, 7.561], [10.885, 7.138, 4.345], [7.368, 3.758, 9.266], [3.861, 3.483, 3.378], [1.923, 7.248, 10.556], [9.903, 0.533, 0.372], [7.79, 2.157, 4.546], [1.914, 5.995, 2.193], [9.064, 0.528, 2.727], [2.947, 1.266, 2.278], [7.712, 8.216, 9.593], [8.866, 7.305, 2.5], [10.205, 8.654, 9.992], [10.728, 5.437, 6.412], [0.211, 0.43, 2.194], [3.927, 6.509, 9.139], [4.367, 7.23, 0.449], [6.573, 8.775, 2.341], [6.003, 3.978, 4.281], [1.633, 6.938, 6.097], [4.694, 0.657, 0.694], [2.288, 0.02, 0.148], [8.385, 8.99, 0.545], [7.375, 1.084, 0.292], [7.321, 8.561, 7.074], [9.869, 4.213, 8.604], [9.006, 6.638, 7.912], [4.258, 9.931, 3.104], [2.383, 10.816, 8.526], [1.065, 1.045, 6.836], [8.152, 10.68, 5.403], [6.957, 3.546, 6.675], [6.944, 6.692, 0.888], [6.111, 9.291, 4.838], [6.489, 0.083, 3.009], [3.873, 9.005, 9.667], [0.206, 11.165, 4.686], [1.968, 2.017, 4.581], [5.991, 1.676, 8.271], [10.077, 2.604, 1.845], [9.122, 3.966, 11.189], [0.997, 4.969, 4.333], [5.24, 5.157, 2.138], [3.202, 8.253, 4.759], [0.423, 3.022, 0.056], [1.522, 3.498, 2.462], [5.497, 1.552, 5.73], [3.049, 8.617, 7.198], [9.053, 1.858, 9.532], [6.427, 6.371, 8.394], [5.002, 4.154, 8.326], [1.596, 2.135, 9.156], [8.465, 10.525, 9.833], [2.746, 10.834, 5.174], [5.897, 2.744, 2.101], [11.103, 5.498, 11.177], [8.575, 8.169, 4.89], [5.496, 5.126, 10.658], [1.664, 9.641, 3.094]], "P": [[5.283, 3.838, 2.929], [3.107, 7.485, 6.12], [3.201, 0.995, 0.715], [1.04, 4.975, 2.756], [8.839, 9.06, 10.264], [10.098, 1.116, 1.783]], "Si": [[5.208, 5.559, 9.09], [2.553, 2.525, 3.192], [9.668, 7.975, 3.733], [7.706, 7.922, 1.57], [1.043, 5.93, 10.174], [3.568, 9.758, 8.26], [7.56, 9.199, 5.613], [8.616, 0.731, 10.593], [5.838, 9.795, 3.33], [8.901, 3.475, 9.666], [7.623, 7.41, 8.174], [4.958, 0.998, 7.206], [6.568, 2.77, 5.328], [1.492, 0.667, 5.345], [2.969, 9.679, 4.036], [0.255, 10.398, 3.257], [0.443, 6.137, 5.329], [10.575, 4.088, 0.736], [5.47, 6.067, 0.728], [3.485, 7.547, 10.308], [6.34, 3.26, 8.153], [10.283, 5.643, 7.96], [1.788, 3.081, 10.443], [2.122, 1.116, 8.059]]}}, "run_times": ["melt and quench on the learned potential PET-MAD-S 1.6 (with VASP's single points, to correct its pressure), 6 runs (97 to 101 atoms): 5,665 to 7,804 s each on 4 vCPUs (AMD EPYC).", "r²SCAN+rVV10 relaxation in VASP, 6 runs (97 to 101 atoms): 275 to 1,672 s each on 16 vCPUs (AMD EPYC, Intel Xeon).", "r²SCAN response to a field in VASP, 4 runs (97 to 101 atoms): 1,272 to 2,409 s each on 16 vCPUs (AMD EPYC).", "r²SCAN response to a field in VASP (again, by damped steps, as the Born charges had missed their sum rule), 2 runs (98 to 101 atoms): 1,337 to 2,002 s each on 16 vCPUs (Intel Xeon).", "r²SCAN+rVV10 force constants in VASP, 4 runs (97 to 101 atoms): 390 to 975 s each on 16 vCPUs (AMD EPYC, Intel Xeon).", "r²SCAN+rVV10 elastic constants in VASP, 6 runs (97 to 101 atoms): 513 to 1,623 s each on 16 vCPUs (AMD EPYC, Intel Xeon).", "HSE06 levels in VASP, 4 runs (97 to 101 atoms): 137 to 202 s each on 16 vCPUs (AMD EPYC, Intel Xeon).", "r²SCAN optical spectrum in VASP, 4 runs (97 to 101 atoms): 566 to 917 s each on 16 vCPUs (AMD EPYC)."]}